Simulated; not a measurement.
{"formula": "Sr4Zn3F14", "space_group": "P-62m", "property": "surface energy and band edges", "of": {"face": "(1 0 -1 0)", "termination": "Zn, with 2 F at 0.40 Å beneath it as cut"}, "method": {"name": "r²SCAN on a slab, with HSE06 for the band edges that are marked so", "program": "dft", "known_error": "In our tests on ten faces, ionisation energies were on average 0.4 eV off in HSE06 and 0.8 in r²SCAN, and up to 1.1 and 1.7 too low (MgO), and seven faces' affinities 0.3 and 0.4 eV off on average, and up to 0.9 and 1.2; the surface energy is untested."}, "notes": ["Those differ slightly, which adds to the error of any difference between the runs, and can by itself fail a check.", "The band edges are the crystal's own, and leave out the face's states in the gap.", "The cut breaks 12.5 Sr–F (2.51 to 2.66 Å) and 8.3 Zn–F (1.97 to 2.03 Å) bonds per nm², for the two new faces together.", "The slab is bare and stoichiometric. A learned potential (PET-OMat) chose its cut and starting positions, from which r²SCAN relaxed it, with its middle held. A reconstruction may have been missed.", "The remaining notes are on the crystal's structure and ground state.", "The gap of a halide in r²SCAN is typically 25 to 35% too narrow, by our tests."], "values": {"surface_energy_J_per_m2": 0.68, "ionisation_energy_eV": 7.48, "electron_affinity_eV": 1.82, "ionisation_energy_hse06_eV": 8.8, "electron_affinity_hse06_eV": 1.39, "gap_at_face_eV": 5.19, "filled_surface_states_above_valence_top_eV": 0.47, "tensile_surface_stress_averaged_over_directions_N_per_m": -0.2, "outer_atoms_move_out_from_slab_middle_A": {"Zn": -0.54}}, "structure": {"cell": {"a": 6.763, "c": 7.115}, "sites": [["Sr", "2c", "1/3", "2/3", 0], ["Sr", "2e", 0, 0, 0.2382], ["Zn", "3g", 0.4582, 0, 0.5], ["F", "2d", "1/3", "2/3", 0.5], ["F", "3f", 0.7333, 0, 0], ["F", "3g", 0.7586, 0, 0.5], ["F", "6i", 0.3903, 0, 0.2325]], "relaxed_in": "r²SCAN", "starting_structure": "a measured one from the Crystallography Open Database", "slab": {"atoms": 63, "thickness_A": 17.6, "surface_cell": {"a": 6.76, "b": 7.11, "gamma": 90.0}}}, "ground_state": {"method": "r²SCAN", "program": "dft", "energy_above_hull_meV_per_atom": 6, "magnetic_order": "none"}, "notes_on_the_results": {"notes": ["Relaxing forms new Zn–F bonds of 2.00 Å in place of severed ones.", "Another cut of this face gives 0.64 J/m², as the mean of its two sides.", "The remaining notes are on the crystal's structure and ground state.", "The crystal's relaxation began in space group Cm with 21 atoms in the primitive cell, and ended within 0.03 Å of the higher symmetry of space group P-62m."]}, "run_times": {"this_property": ["The learned potential PET-OMat, first guess at the structure, which DFT may not use (21 atoms): 11 s on 4 vCPUs (Intel Xeon).", "The learned potential PET-OMat, screening and relaxations of candidate slabs, 4 runs (at most 128 atoms): from 45 s (1 face) to 8.3 min (13 faces) on 16 vCPUs, summing to 12 min.", "r²SCAN single point, 16 runs: from 15 s (21 atoms, 72 k-points) to 8.9 min (126 atoms, 36 k-points, cell with vacuum) on 16 vCPUs (AMD EPYC), summing to 29 min.", "r²SCAN single point, 5 runs: from 22 s (21 atoms, 36 k-points) to 37 s (42 atoms, 4 k-points, cell with vacuum) on 4 vCPUs (AMD EPYC), summing to 2.4 min.", "r²SCAN relaxation in a fixed cell, 6 runs (cell with vacuum): from 51 s (42 atoms, 9 k-points, 9 steps) to 3.1 min (126 atoms, 6 k-points, 8 steps) on 16 vCPUs (AMD EPYC), summing to 9.0 min.", "r²SCAN single point with band energies, 3 runs (cell with vacuum): from 76 s (63 atoms, 9 k-points, bands at 20 k-points) to 3.9 min (126 atoms, 6 k-points, bands at 14 k-points) on 16 vCPUs (AMD EPYC), summing to 6.9 min.", "r²SCAN single point with band energies (21 atoms, 3×3×3 k-mesh, bands at 1 k-point): 18 s on 4 vCPUs (AMD EPYC).", "HSE06 single point with band energies (21 atoms, 3×3×3 k-mesh, bands at 4 k-points): 50 s on 16 vCPUs (AMD EPYC).", "HSE06 single point, 3 runs (4 k-points, cell with vacuum): from 12 min (42 atoms) to 99 min (84 atoms) on 16 vCPUs (AMD EPYC), summing to 2.1 h.", "r²SCAN single point, 2 runs (63 atoms, cell with vacuum): 70 s (9 k-points) and 4.8 min (64 k-points) on 16 vCPUs (AMD EPYC).", "Together these used 51 vCPU-hours.", "These runs were for 6 cuts of its faces together."]}}